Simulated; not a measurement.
{"formula": "La4Fe3IrSi4", "space_group": "P-4m2", "property": "magnetic ground state among collinear orders", "method": {"name": "r²SCAN", "program": "dft", "known_error": "On metals of V to Ni other than oxides and halides in our tests, it told rightly whether a magnet has a net moment or is an antiferromagnet in 82 of 96, made strong magnets' net moments 14% too large on average, and gave moments to 13 of 22 that have no magnetic order. Its competing phases and elements may have used any of our builds. Put on one zero, their energies agreed within 0.13 meV per atom in nine of ten, but about one magnetic run in fifty ended in another state."}, "notes": ["The moments are spins alone, and a site's is that within a sphere whose radius is about 0.4 of its atom's shortest bond.", "A label such as Fe1 counts that element's sites, in the structure's order.", "The values with spin–orbit coupling rest on a further run, with no atom moved and the spins started along c. All the others leave it out.", "r²SCAN puts the magnetic metals Cr, Fe and Co too low in energy beside many of their compounds, so one that has been made can seem unstable, most of all where that element is among its competing phases.", "Plain r²SCAN's moments in the antiferromagnetic metals that we tested were about right where the measured ones are large, but 1 to 2 μB too high where those are about 2 μB or less. Plain r²SCAN also gives moments, small or large, to many metals that have no magnetic order."], "caution": "Some of these results are doubtful; see the notes after them.", "values": {"magnetic_order": "antiferromagnetic", "kind_of_order_is_decided_in_this_method": true, "net_moment_μB_per_formula_unit": 0.0, "site_moments_μB": {"Fe1": [2.38, -2.38], "Fe2": [2.38, -2.38]}, "with_spin_orbit": {"sizes_of_spin_moments_μB": {"Fe": {"from": 0.11, "to": 2.38}}}, "without_it_on_the_same_k_points": {"sizes_of_spin_moments_μB": {"Fe": {"from": 0.1, "to": 2.38}}}, "list_of_orders": [{"order": "spins opposed in half of the Fe1–Fe2 pairs at 2.92 Å, all of the Fe1–Fe1 pairs at 4.14 Å and all at 14.54 Å", "energy_meV_per_magnetic_atom": -177}, {"order": "the ground state's order (spins opposed in half of the Fe1–Fe2 pairs at 2.92 Å, all of the Fe1–Fe1 pairs at 4.14 Å and none at 14.54 Å)", "energy_meV_per_magnetic_atom": -177}, {"order": "spins opposed in all of the Fe1–Fe2 pairs at 2.92 Å, none of the Fe1–Fe1 pairs at 4.14 Å and none at 14.54 Å", "energy_meV_per_magnetic_atom": -109}, {"order": "parallel spins", "energy_meV_per_magnetic_atom": 0}]}, "structure": {"cell": {"a": 4.135, "c": 14.541}, "sites": [["La", "2g", 0, 0.5, 0.1571], ["La", "2g", 0, 0.5, 0.6578], ["Fe", "1a", 0, 0, 0], ["Fe", "1b", 0.5, 0.5, 0], ["Fe", "1c", 0.5, 0.5, 0.5], ["Ir", "1d", 0, 0, 0.5], ["Si", "2g", 0, 0.5, 0.417], ["Si", "2g", 0, 0.5, 0.9146]], "relaxed_in": "r²SCAN", "starting_structure": "a calculated one, made by putting other elements into a structure from the Materials Project or the Crystallography Open Database and relaxing it with the learned potential PET-OMat"}, "ground_state": {"method": "r²SCAN", "program": "dft", "energy_above_hull_meV_per_atom": 76}, "notes_on_the_results": {"notes": ["By their coarse meshes of k-points, the list's energies can be several meV off.", "Spins are opposed in half of the Fe1–Fe2 pairs at 2.92 Å and in all of the Fe1–Fe1 pairs at 4.14 Å. The spins form alternating (110) layers, 2.9 Å apart.", "This is the lowest state found from 22 collinear starts. The list's distances and energies, per magnetic atom, are from rougher runs with fewer k-points, on one structure close to the final one. With the two compared states relaxed and with the full k-points, this state lies 135 meV per magnetic atom below parallel spins. The order that is lowest in the list ends 0.1 meV per magnetic atom above this one. The list leaves out further states, from −61 up. The atoms that count as magnetic here are 2/3 of the Fe.", "In its magnetic order, a distortion strains the crystal by up to 0.5%, which is averaged out in the structure that is given."]}}